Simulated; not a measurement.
{"formula": "Ca2Co2GaC", "space_group": "Immm", "property": "electric field gradients and quadrupole couplings", "method": {"name": "r²SCAN", "program": "dft", "known_error": "In our tests on 74 crystals, none a known magnet or with a U, 83 quadrupole couplings lay typically 10% from the measured ones, but small ones can be far off, and in four salts with nearly degenerate d orbitals Fe's Mössbauer splittings were mostly 1.6 to 3 times too large."}, "notes": ["The gradients are for atoms at rest. Vzz is the tensor's principal value of largest size. A coupling is the size of eQVzz/h, for the isotope's tabulated quadrupole moment Q (Stone, IAEA, INDC(NDS)-0833, 2021).", "The gradients are those of the magnetic state, whose order, uneven filling of the orbitals or slight distortion can give a site a gradient or an asymmetry that the structure's symmetry forbids. Where it makes a site's atoms differ, the largest is given. An NQR line leaves out the hyperfine field of that order, which would split it.", "The remaining notes are on the crystal's structure and ground state.", "r²SCAN puts the magnetic metals Cr, Fe and Co too low in energy beside many of their compounds, so one that has been made can seem unstable, most of all where that element is among its competing phases.", "r²SCAN can give a metal moments that are too large, or that the real one lacks, and can choose the wrong order."], "caution": "Some of these results are doubtful; see the notes after them.", "values": {"sites": {"Ca": {"Vzz_1e21_V_per_m2": 2.64, "asymmetry": 0.5, "isotope": "43Ca", "quadrupole_coupling_size_MHz": 2.6, "highest_NQR_line_MHz": 0.543}, "Co": {"Vzz_1e21_V_per_m2": 4.64, "asymmetry": 0.65, "isotope": "59Co", "quadrupole_coupling_size_MHz": 47.2, "highest_NQR_line_MHz": 9.65}, "Ga": {"Vzz_1e21_V_per_m2": -13.7, "asymmetry": 0.64, "Vzz_axis": "along a", "isotope": "69Ga", "quadrupole_coupling_size_MHz": 56.7, "highest_NQR_line_MHz": 30.2}, "C": {"Vzz_1e21_V_per_m2": -3.77, "asymmetry": 0.05}}}, "structure": {"cell": {"a": 4.027, "b": 6.035, "c": 8.794}, "sites": [["Ca", "4i", 0, 0, 0.3125], ["Co", "4g", 0, 0.2072, 0], ["Ga", "2b", 0, 0.5, 0.5], ["C", "2d", 0.5, 0, 0.5]], "relaxed_in": "r²SCAN", "starting_structure": "a calculated one, made by putting other elements into a structure from the Materials Project or the Crystallography Open Database and relaxing it with the learned potential PET-OMat"}, "ground_state": {"method": "r²SCAN", "program": "dft", "energy_above_hull_meV_per_atom": 60, "magnetic_order": "antiferromagnetic"}, "notes_on_the_results": {"notes": ["By Löwdin's projections, Ga's p orbital along the axis of Vzz holds 1.02 electrons, and the two across it 0.84 each on average. These counts move charge from anions to cations, so they compare only between sites with like neighbours, and to about 0.03 electron. In our tests an imbalance of under 0.2 electron followed the gradient poorly.", "At Ca, Co and C, a coarser mesh of k-points may change the gradient by up to a quarter, or by 0.04 × 10²¹ V/m² where it is small."]}, "run_times": {"this_property": ["r²SCAN single point with electric field gradients, 2 runs (12 atoms, spin-polarised): 49 s (384 k-points) and 2.0 min (968 k-points) on 16 vCPUs (AMD EPYC).", "r²SCAN single point (12 atoms, 384 k-points, spin-polarised): 65 s on 16 vCPUs (AMD EPYC).", "Together these used 63 vCPU-minutes."]}}